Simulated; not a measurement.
{"formula": "ZnS", "space_group": "F-43m", "property": "a dopant's or impurity's charge states, levels and formation energy", "of": {"defect": "In on Zn's site"}, "series": ["Guests on Zn's site in ZnS (F-43m)", "In on Zn's site in different crystals"], "results": {"r²SCAN": {"method": {"name": "r²SCAN supercell at one k-point, searched from several starting structures in PBEsol, corrected for its size, and set against HSE06's band edges, with the energies of the states that are stable or nearly so from a larger supercell of 128 atoms", "program": "VASP 6.6.1 for the supercells and the alignment of the band edges, and our DFT code for the host's permittivities, gap in HSE06 and competing phases, with our own scripts for the search, the relaxations and the size correction", "known_error": "As it's run here, 16 levels of single donors were 0.12 eV from measured ones on average, or 39% of their mean depth. It gave no value for 4 more, which may be the harder ones. The tests of the method as it's run here weren't blind: the calculation, and our rules for which values count, were refined after results on those cases had been seen, though nothing was fitted to them. With earlier builds and no larger supercell, a blind test missed our pass mark on 20 donors, whose depths were 0.15 eV from measured ones on average (75% of the mean depth). Formation energies were checked only for 8 interstitial 3d metals in Si, and were 0.43 eV (16%) from measured ones on average, and mostly too low.", "formation_energies": "They are VASP's, all shifted by under 0.01 eV, which is our DFT code's difference from it on single points at a charge of +1, each with its own elements. That is because VASP's PAW files here are lighter."}, "values": {"host_band_gap_in_HSE06_eV": 3.38, "stable_charges": [1, 0], "further_charges_may_be_stable": true, "transition_levels": [{"charges": "+1/0", "above_valence_band_eV": null, "below_conduction_band_eV": null}], "formation_energy_with_fermi_level_at_valence_band_top_eV": {"+1": -1.49, "0": null, "-1": 4.84}, "formation_energy_with_fermi_level_in_mid_gap_eV": 0.2, "growth_for_these_energies": {"favours_the_defect": "most", "chemical_potentials_from_elements_at_0_K_eV": {"In": 0.0, "Zn": -0.56}, "in_equilibrium_with": ["solid InS from the Materials Project"]}, "unpaired_electrons": {"+1": 0, "0": 1}}, "bader_charges": {"method": "Bader's partition of r²SCAN's density in our DFT code, on VASP's structures and spins, in units of e. They are usually much smaller than formal charges.", "by_the_cell's_charge": {"+1": {"guest": 1.37, "atom_that_it_replaces": 0.97, "nearest_neighbours": [{"element": "S", "count": 4, "mean_charge": -0.95, "in_the_perfect_crystal": -0.97}]}}}, "second_code": {"method": "Our DFT code repeated the stable states in r²SCAN as single points on VASP's structures and spins, with its own PAW files and its own energies of the elements. It then searched each for a lower electronic state, with the spin free and the atoms held. The structures, the band edges, any change in a larger supercell and any hydrogen-like estimate are taken from the first calculation, so those aren't checked. For a localised carrier only the closed shell at its structure was repeated, since its energy is taken from that.", "formation_energy_from_the_elements_in_mid_gap": {"VASP_eV": 0.75, "dft_eV": 0.76, "difference_as_percent": 0.5}, "search_by_charge": {"+1": "It found no state more than 0.05 eV lower."}}}, "HSE06": {"method": {"name": "HSE06 supercell at one k-point, with the atoms relaxed from where r²SCAN left them after a search in PBEsol, and also from where the other hybrid did, and corrected for its size, with r²SCAN's changes of energy in a larger supercell of 128 atoms", "program": "Our DFT code, after the semilocal runs in VASP 6.6.1, with our own scripts for the search, the relaxations and the size correction", "known_error": "As it's run here, 19 levels of single donors were 0.10 eV from measured ones on average, or 32% of their mean depth. It gave no value for 1 more, which may be the harder ones. The tests of the method as it's run here weren't blind: the calculation, and our rules for which values count, were refined after results on those cases had been seen, though nothing was fitted to them. With an earlier build of VASP, no larger supercell and the atoms held, a blind test missed our pass mark on 20 donors, whose depths were 0.13 eV from measured ones on average (59% of the mean depth)."}, "values": {"host_band_gap_eV": 3.38, "stable_charges": [1, 0, -1], "further_charges_may_be_stable": true, "transition_levels": [{"charges": "+1/0", "above_valence_band_eV": 3.2, "below_conduction_band_eV": 0.18}, {"charges": "0/-1", "above_valence_band_eV": 3.25, "below_conduction_band_eV": 0.13}], "capture_of_a_carrier": {"charge_before": 0, "captures": "hole", "zero_phonon_line_eV": 3.2, "relaxation_energy_eV": 0.67, "mean_phonon_energy_meV": 35, "huang_rhys_factor": 19.1, "classical_barrier_to_nonradiative_capture_eV": 2.41, "emission_peak_if_radiative_eV": 2.53, "emission_width_at_300_K_eV": 0.47}}}, "DD-RSH-CAM": {"method": {"name": "DD-RSH-CAM supercell at one k-point, with the atoms relaxed from where r²SCAN left them after a search in PBEsol, and also from where the other hybrid did, and corrected for its size, with r²SCAN's changes of energy in a larger supercell of 128 atoms", "program": "Our DFT code, after the semilocal runs in VASP 6.6.1, with our own scripts for the search, the relaxations and the size correction", "known_error": "As it's run here, 20 levels of single donors were 0.15 eV from measured ones on average, or 50% of their mean depth, and mostly too deep. The tests of the method as it's run here weren't blind: the calculation, and our rules for which values count, were refined after results on those cases had been seen, though nothing was fitted to them. With an earlier build of VASP, no larger supercell and the atoms held, a blind test missed our pass mark on 17 donors, whose depths were 0.19 eV from measured ones on average (79% of the mean depth)."}, "values": {"host_band_gap_eV": 4.09, "stable_charges": [1, 0, -1], "further_charges_may_be_stable": true, "transition_levels": [{"charges": "+1/0", "above_valence_band_eV": 3.7, "below_conduction_band_eV": 0.39}, {"charges": "0/-1", "above_valence_band_eV": 3.76, "below_conduction_band_eV": 0.34}], "capture_of_a_carrier": {"charge_before": 0, "captures": "hole", "zero_phonon_line_eV": 3.7, "relaxation_energy_eV": 0.94, "mean_phonon_energy_meV": 31, "huang_rhys_factor": 30.6, "classical_barrier_to_nonradiative_capture_eV": 2.02, "emission_peak_if_radiative_eV": 2.76, "emission_width_at_300_K_eV": 0.55}}}}, "agreement": "The functionals r²SCAN, HSE06 and DD-RSH-CAM agree that this defect can turn positive (a donor level), but not on whether it can also turn negative (an acceptor level): in r²SCAN it is stable at a charge of +1 and 0; in HSE06 and DD-RSH-CAM at +1, 0 and −1. A level counts here however deep it is, and needn't dope the crystal. Further charges may be stable in each. Of the levels that can be compared, (+1/0) differs most: HSE06 and DD-RSH-CAM put it 95% and 90% of the way up their gaps, and differ by 5% of the gap. Levels that aren't settled in r²SCAN are left out of this comparison, and may differ more. These results aren't independent: the hybrids start from r²SCAN's structures and spins, or from each other's, and try no other charge, and r²SCAN takes HSE06's band edges.", "formation_energy_from_the_elements_in_mid_gap": {"about": "The guest comes from its element at 0 K, and any atom that it replaces returns to its own, so no compound limits their chemical potentials. The Fermi level is in the middle of HSE06's gap, and each method has its own lowest charge there. The elements have r²SCAN's structures and magnetic orders in each method, but for weak moments and moves worth under 0.05 eV, and any change that r²SCAN found in a larger supercell is added in each. Unless it's noted otherwise, the r²SCAN and rev-vdW-DF2 values are VASP's, shifted by our DFT code's difference from it on single points in r²SCAN. The HSE06 value comes from the same code and supercells as its levels, with no dispersion forces. The rev-vdW-DF2 value comes from single points in VASP on r²SCAN's structures and spins, at each charge within 0.5 eV of the lowest in r²SCAN. HSE06's and rev-vdW-DF2's formation energies haven't been checked against measurements.", "r²SCAN": {"program": "VASP, shifted towards our DFT code", "charge": 1, "energy_eV": 0.76}, "HSE06": {"program": "our DFT code", "charge": 1, "energy_eV": 0.9, "by_charge_with_fermi_level_at_valence_band_top_eV": {"+1": -0.79, "0": 2.41, "−1": 5.66}}, "rev-vdW-DF2": {"program": "VASP, shifted towards our DFT code", "charge": 1, "energy_eV": 0.94}, "agreement": {"on_the_sign": "they agree", "spread_eV": 0.18, "spread_as_percent_of_the_mean_size": 21}}, "explaining_quantities": {"about": "These are for the first supercell, and the charges that came out stable, except those whose energy is only an estimate. Each functional relaxes from the last one's structure, and stops once it's predicted to gain under 8 meV more (16 in r²SCAN, after its first step), so distances may be a few hundredths of an Å off its own minimum, or still the last one's. One k-point can split bonds that should be equal, by as much as 6% for a soft centre in a narrow gap, and so a splitting of that size doesn't show a real distortion. A guest's move off its site may be false too. Orbitals are Kohn–Sham ones at the supercell's one k-point, which misses the band edges, and count from that functional's own valence-band top with no correction for the cell's charge, so they aren't transition levels. The nearest atoms needn't all be bonded.", "host_band_edges_on_r²SCAN's_structure_with_the_mean_potentials_aligned": {"r²SCAN": {"valence_band_top_eV": 0.0, "conduction_band_bottom_eV": 2.7}, "HSE06": {"valence_band_top_eV": -0.45, "conduction_band_bottom_eV": 2.92}}, "host_static_permittivity_in_r²SCAN_principal_values": [8.5, 8.5, 8.5], "r²SCAN": {"moments_and_shares": "within VASP's atomic spheres", "nearest_atoms_of_the_replaced_atom_Å": {"S": [2.33, 2.33, 2.34, 2.34]}, "by_charge": {"+1": {"nearest_atoms_Å": {"S": [2.45, 2.46, 2.46, 2.46]}, "guest_off_its_site_Å": 0.02, "largest_move_of_a_host_atom_Å": 0.14, "the_cell's_moment_μB": 0, "highest_filled_orbital": {"eV": -0.14, "percent_on_the_guest": 0}, "lowest_empty_orbital": {"eV": 3.17, "percent_on_the_guest": 31}}, "0": {"is_settled": false, "nearest_atoms_Å": {"S": [2.59, 2.59, 2.59, 2.6]}, "guest_off_its_site_Å": 0.16, "largest_move_of_a_host_atom_Å": 0.33, "percent_of_the_trapped_carrier_on_the_guest": 40}}}, "HSE06": {"moments_and_shares": "Hirshfeld's and Voronoi's, in our DFT code", "nearest_atoms_of_the_replaced_atom_Å": {"S": [2.33, 2.33, 2.34, 2.34]}, "by_charge": {"+1": {"nearest_atoms_Å": {"S": [2.44, 2.44, 2.45, 2.45]}, "guest_off_its_site_Å": 0.02, "largest_move_of_a_host_atom_Å": 0.12, "the_cell's_moment_μB": 0, "highest_filled_orbital": {"eV": -0.18, "percent_on_the_guest": 0}, "lowest_empty_orbital": {"eV": 3.92, "percent_on_the_guest": 23}}, "0": {"nearest_atoms_Å": {"S": [2.56, 2.56, 2.56, 2.58]}, "guest_off_its_site_Å": 0.2, "largest_move_of_a_host_atom_Å": 0.31, "the_cell's_moment_μB": 1, "moment_on_the_guest_μB": 0.33, "highest_filled_orbital": {"eV": 2.9, "percent_on_the_guest": 34}, "lowest_empty_orbital": {"eV": 3.92, "percent_on_the_guest": 29}}, "-1": {"nearest_atoms_Å": {"S": [2.61, 2.62, 2.62, 3.06], "Zn": [3.05, 3.06, 3.06]}, "guest_off_its_site_Å": 1.05, "largest_move_of_a_host_atom_Å": 0.42, "the_cell's_moment_μB": 0, "highest_filled_orbital": {"eV": 2.43, "percent_on_the_guest": 34}, "lowest_empty_orbital": {"eV": 4.35, "percent_on_the_guest": 3}}}}, "DD-RSH-CAM": {"moments_and_shares": "Hirshfeld's and Voronoi's, in our DFT code", "nearest_atoms_of_the_replaced_atom_Å": {"S": [2.33, 2.33, 2.34, 2.34]}, "by_charge": {"+1": {"nearest_atoms_Å": {"S": [2.43, 2.44, 2.44, 2.44]}, "guest_off_its_site_Å": 0.02, "largest_move_of_a_host_atom_Å": 0.12, "the_cell's_moment_μB": 0, "highest_filled_orbital": {"eV": -0.19, "percent_on_the_guest": 0}, "lowest_empty_orbital": {"eV": 4.68, "percent_on_the_guest": 22}}, "0": {"nearest_atoms_Å": {"S": [2.54, 2.55, 2.55, 2.61]}, "guest_off_its_site_Å": 0.43, "largest_move_of_a_host_atom_Å": 0.34, "the_cell's_moment_μB": 1, "moment_on_the_guest_μB": 0.34, "highest_filled_orbital": {"eV": 2.9, "percent_on_the_guest": 35}, "lowest_empty_orbital": {"eV": 4.53, "percent_on_the_guest": 31}}, "-1": {"nearest_atoms_Å": {"S": [2.61, 2.62, 2.62, 3.02], "Zn": [3.04, 3.05, 3.05]}, "guest_off_its_site_Å": 1.05, "largest_move_of_a_host_atom_Å": 0.42, "the_cell's_moment_μB": 0, "highest_filled_orbital": {"eV": 2.67, "percent_on_the_guest": 34}, "lowest_empty_orbital": {"eV": 5.09, "percent_on_the_guest": 3}}}}}, "structure": {"host": {"relaxed_in": "r²SCAN", "relaxed_by": "our DFT code", "cell": {"a": 5.39}, "sites": [["Zn", "4a", 0, 0, 0], ["S", "4c", 0.25, 0.25, 0.25]], "starting_structure": "a measured one from the Crystallography Open Database"}, "defect_in_r²SCAN": {"supercell_vectors_Å": [[-8.085, 0.0, 8.085], [0.0, 8.085, 8.085], [-8.085, 8.085, 0.0]], "the_16_nearest_atoms_from_the_guest_by_charge_Å": {"+1": [["S", -1.43, 1.4, -1.43], ["S", 1.43, 1.39, 1.43], ["S", 1.41, -1.44, -1.41], ["S", -1.41, -1.44, 1.42], ["Zn", -2.74, 2.73, 0.03], ["Zn", 0.03, 2.73, -2.74], ["Zn", 2.74, 2.72, -0.03], ["Zn", -0.03, 2.72, 2.74], ["Zn", -2.73, 0.02, 2.74], ["Zn", 2.74, 0.02, -2.74], ["Zn", -2.74, -0.05, -2.74], ["Zn", 2.74, -0.05, 2.74], ["Zn", -0.04, -2.75, -2.73], ["Zn", -2.73, -2.75, -0.03], ["Zn", 2.74, -2.75, 0.04], ["Zn", 0.04, -2.75, 2.74]], "0, not settled": [["S", 1.42, 1.63, 1.41], ["S", 1.46, -1.39, -1.63], ["S", -1.62, -1.4, 1.46], ["S", -1.48, 1.53, -1.49], ["Zn", -0.08, -2.61, 2.66], ["Zn", 2.67, -2.61, -0.09], ["Zn", 2.65, 0.12, 2.65], ["Zn", -2.81, -2.62, -0.09], ["Zn", -0.07, -2.61, -2.82], ["Zn", -2.82, 0.14, 2.67], ["Zn", 2.68, 0.14, -2.83], ["Zn", -0.09, 2.86, 2.65], ["Zn", 2.66, 2.86, -0.1], ["Zn", -2.76, 0.11, -2.77], ["Zn", -2.77, 2.82, -0.07], ["Zn", -0.05, 2.82, -2.78]]}}}, "notes": {"on all the methods": ["Charges from +1 to −1 were calculated, in a supercell of 54 atoms whose images lie 11.4 Å apart. There, at one mean-value k-point, away from Γ, VASP relaxed 35 defect structures with PBEsol, and then, with r²SCAN, the best at each charge that the defect held. A relaxation stops, often at its first step in the second functional, once it is predicted to gain under 4 meV more in the first or 8 meV in the second (16 after its first step), and that gain is counted. One that runs out of steps may have up to 50 meV left. The size correction (after Kumagai and Oba) uses a static permittivity of 8.5. Of the structures in PBEsol, 20 began from random distortions, at charges of +1, 0 and −1. Where PBEsol left other forms near the best there, the lowest few were relaxed in r²SCAN too. Last, three in PBEsol began from the best structure of a nearby charge. That stage found no clearly lower state that is counted.", "Only the nearest neighbours are listed, so longer bonds may be left out.", "Every value leaves out spin–orbit coupling, which in r²SCAN narrows the host's gap by 0.02 eV (1%).", "The host was relaxed with its symmetry kept. On a coarser k-mesh that both codes took, VASP's gap with the supercell's PAW files differs from our DFT code's in HSE06 by −0.023 eV (−0.7%), and in DD-RSH-CAM by −0.018 eV (−0.4%).", "DD-RSH-CAM's share of exact exchange comes from the electronic permittivity in r²SCAN, and wasn't made self-consistent. Fitted to the screening in the random-phase approximation on r²SCAN's bands, its inverse range is 1.30 Å⁻¹.", "The search can still miss a lower structure. In 91 settled defects of a random sample, twelve further random starting structures at each charge that they held lowered the least energy at some Fermi level by over 0.1 eV in 11, in r²SCAN's first supercell. The median of those falls was 0.4 eV (17% of the gap), and the largest 1.9 eV. Counting unstable charges too, 27 of 424 states fell by over 0.1 eV. This record's values include no such further random structures.", "To scale any error here, 0.1 eV is 3% of this crystal's gap in HSE06. The tests and other runs of ours that the methods' notes cite mostly used earlier builds of the programs."], "on r²SCAN": ["Aligned by the mean electrostatic potential, HSE06's valence-band top lies 0.45 eV below r²SCAN's, and its conduction-band bottom 0.22 eV above r²SCAN's, whose gap is 2.70 eV with the supercell's settings. Unless it is said below, a deep level stays put while those edges move, so its depth changes by that edge's shift.", "With r²SCAN, VASP also relaxed the states that are stable or nearly so in a larger supercell, of 128 atoms whose images lie 15.2 Å apart, and corrected them likewise. That changed their energies by 0.00 eV at +1, −0.09 eV at 0 with the electron trapped and −0.11 eV at −1. The results include those changes, while the structures and the relaxation that follows a capture are the first cell's. Any other charge takes the change of the nearest one that was repeated without a trapped carrier. Counting from the valence-band top, the first cell alone gave (+1/0) at 2.89 eV. Not all of that is settled.", "It isn't known whether the defect can turn negative.", "At a charge of +1, it has 4 S at 2.46 Å, where Zn had 4 S at 2.33 Å. At a charge of 0 the defect has the localised electron. 40% of its orbital is on one In, with 48% in all on four S nearby. The In's 4 bonds to S, of 2.46 Å, lengthen by 0.13 Å.", "At a charge of −1 it or the atoms near it can rearrange, but the best such structure that was found misses being stable by 0.15 eV where it comes nearest: it has 4 S at 2.65 to 3.10 Å and 3 Zn at 3.05 Å, where Zn had 4 S at 2.33 Å, and lies 1.1 Å off the site.", "The following capture's numbers are only for information, and aren't settled, since the energy of one of its two charges isn't. At a charge of 0 the defect can capture a hole from the valence-band top, which frees 2.80 eV. The atoms then move, by 2.9 amu^½ Å in mass-weighted distance, and give 0.70 eV to phonons, so the emission peaks at 2.10 eV. Of that relaxation, 0.14 eV is the correction for the cell's size, mostly for the ions' polarisation beyond it. The motion and its forces are only those within the cell. By the forces that set off that motion, the phonons' mean energy is 34 meV, and so the Huang–Rhys factor is 20. That makes the band 0.37 eV wide at half its height in the cold, and 0.48 eV at 300 K. The two states' parabolas cross 1.6 eV up, which is the classical barrier to capture without light. Any error in HSE06's gap passes into these energies.", "At a charge of 0 the electron is loosely trapped. In our tests such ones came out up to 1.1 eV deeper than in HSE06, so that charge's energy and levels aren't settled.", "These numbers aren't settled, and are only for information. With the Fermi level at the valence-band top, the formation energy came out at 1.31 eV at a charge of 0. A localised carrier's energy is from an orbital of the distorted cell without it, and moves with its band edge from r²SCAN to HSE06. Counted from the valence-band top, the runs put the level (+1/0) at 2.80 eV.", "With the Fermi level less than 1.49 eV above the valence-band top its energy is below zero, so it would form until it had pushed the Fermi level back.", "HSE06 often makes so wide a gap too narrow, by a few tenths of an eV or, in the widest, by over 2 eV, so levels may lie further from one edge or both than is given, and one just inside the true gap may be missed. The edges' error also passes into the formation energies of charged states, and of those with a shallow or localised carrier.", "The chemical potentials rest on energies at 0 K in r²SCAN, by our DFT code, of the elements, the host and any competing phases, each relaxed within its symmetry and searched for lower magnetic states in small cells. Those phases were picked from lists of known and predicted crystals by earlier calculations and learned potentials' estimates, so one may have been missed. Unmeasured cells that seem to be only the host with a little of the guest weren't counted.", "The formation energy depends only on the difference between the two chemical potentials, and other pairs may give the same."], "on HSE06": ["Our DFT code then relaxed the perfect cell and five of the defect's structures in HSE06, on the same lattice. The perfect cell's atoms hardly moved. The valence-band top is the perfect cell's highest level, moved by HSE06's step from its k-point to the true top, and the gap of 3.4 eV is HSE06's by our DFT code.", "At each structure's end our DFT code searched for a lower electronic state, with the net spin free. The atoms were held in that search, so it can miss a state that is lower only once they have moved. For the states that count it found none more than 0.03 eV lower.", "At a charge of 0 the defect was also relaxed from the structure and spin that it has in DD-RSH-CAM, which gave no clearly lower state that it holds tightly.", "With r²SCAN, VASP also relaxed the states that are stable or nearly so in a larger supercell, of 128 atoms whose images lie 15.2 Å apart, and corrected them likewise. That changed their energies by 0.00 eV at +1, −0.09 eV at 0 and −0.11 eV at −1. HSE06 wasn't run in that cell, and its energies at those charges are given the same changes. Any other charge takes the change of the nearest one that was repeated without a trapped carrier. Where its own electron is spread and not trapped, that state takes the change of the one without it.", "As the Fermi level rises through the gap, the defect's charge goes from +1 to 0, then −1. (+1/0) lies 3.20 eV above the valence-band top and 0.18 eV below the conduction-band bottom. (0/−1) lies 3.25 eV above the valence-band top and 0.13 eV below the conduction-band bottom.", "Counting from the valence-band top, the study from r²SCAN's energies, in the same gap, has (+1/0) at 2.80 eV. That study's energy at a charge of 0 isn't plain r²SCAN's, whose self-interaction tends to spread a carrier. The trapped electron's energy is taken from its orbital, as calculated in the same structure without that carrier. Not all of that study's levels are settled.", "At a charge of +1, it has 4 S at 2.45 Å, where Zn had 4 S at 2.33 Å. At a charge of 0, with one unpaired electron and 62% of the atoms' spin on one In and two S, it has 4 S at 2.57 Å, where Zn had 4 S at 2.33 Å. At a charge of −1, it has 4 S at 2.61 to 3.06 Å and 3 Zn at 3.06 Å, where Zn had 4 S at 2.33 Å, and lies 1.0 Å off the site.", "The defect's own relaxation in HSE06 gained 0.01 eV at +1, 0.02 eV at 0 and 0.01 eV at −1. With self-interaction taken out, the study in r²SCAN traps an electron 0.57 eV from the conduction-band bottom, at a charge of 0. Methods can differ by half an eV or more on such a carrier, even on one structure.", "At a charge of 0 the defect can capture a hole from the valence-band top, which frees 3.20 eV. The atoms then move, by 3.3 amu^½ Å in mass-weighted distance, and give 0.67 eV to phonons, so the emission peaks at 2.53 eV. Of that relaxation, 0.13 eV is the correction for the cell's size, mostly for the ions' polarisation beyond it. The motion and its forces are only those within the cell. By the forces that set off that motion, the phonons' mean energy is 35 meV, and so the Huang–Rhys factor is 19. That makes the band 0.36 eV wide at half its height in the cold, and 0.47 eV at 300 K. The two states' parabolas cross 2.4 eV up, which is the classical barrier to capture without light. Any error in HSE06's gap passes into these energies. Stiff modes rule the phonons' mean energy, so the Huang–Rhys factor is a lower bound. This hybrid's light, as it's calculated here, wasn't checked against measurement.", "No starting structure put a second electron into the first one's distortion, so a state with two may lie lower than any here, which would deepen its level or add one.", "The charge 0 is stable by only 0.02 eV, which is within this method's error, so it may not be stable at all. HSE06 often makes so wide a gap too narrow, by a few tenths of an eV or, in the widest, by over 2 eV, so levels may lie further from one edge or both than is given, and one just inside the true gap may be missed."], "on DD-RSH-CAM": ["Our DFT code then relaxed the perfect cell and five of the defect's structures in DD-RSH-CAM, on the same lattice. The perfect cell's atoms hardly moved. The valence-band top is the perfect cell's highest level, moved by DD-RSH-CAM's step from its k-point to the true top, and the gap of 4.1 eV is DD-RSH-CAM's by our DFT code. DD-RSH-CAM's share of exact exchange falls from 100% at short range to 18% at long range, which is the inverse of the crystal's electronic permittivity, and is half way between at 0.4 Å.", "At each structure's end our DFT code searched for a lower electronic state, with the net spin free. The atoms were held in that search, so it can miss a state that is lower only once they have moved. For the states that count it found none more than 0.03 eV lower.", "At a charge of 0 the defect was also relaxed from the structure and spin that it has in HSE06, which gave no clearly lower state that it holds tightly.", "With r²SCAN, VASP also relaxed the states that are stable or nearly so in a larger supercell, of 128 atoms whose images lie 15.2 Å apart, and corrected them likewise. That changed their energies by 0.00 eV at +1, −0.09 eV at 0 and −0.11 eV at −1. DD-RSH-CAM wasn't run in that cell, and its energies at those charges are given the same changes. Any other charge takes the change of the nearest one that was repeated without a trapped carrier. Where its own electron is spread and not trapped, that state takes the change of the one without it.", "As the Fermi level rises through the gap, the defect's charge goes from +1 to 0, then −1. (+1/0) lies 3.70 eV above the valence-band top and 0.39 eV below the conduction-band bottom. (0/−1) lies 3.76 eV above the valence-band top and 0.34 eV below the conduction-band bottom.", "Counting from the valence-band top, the study from r²SCAN's energies, in HSE06's gap of 3.4 eV, has (+1/0) at 2.80 eV. That puts (+1/0) 0.57 eV below HSE06's conduction-band bottom. That study's energy at a charge of 0 isn't plain r²SCAN's, whose self-interaction tends to spread a carrier. The trapped electron's energy is taken from its orbital, as calculated in the same structure without that carrier. Not all of that study's levels are settled.", "At a charge of +1, it has 4 S at 2.44 Å, where Zn had 4 S at 2.33 Å. At a charge of 0, with one unpaired electron and 63% of the atoms' spin on one In and two S, it has 4 S at 2.54 to 2.61 Å, where Zn had 4 S at 2.33 Å, and lies 0.4 Å off the site. At a charge of −1, it has 4 S at 2.61 to 3.02 Å and 3 Zn at 3.05 Å, where Zn had 4 S at 2.33 Å, and lies 1.0 Å off the site.", "The defect's own relaxation in DD-RSH-CAM gained 0.01 eV at +1, 0.07 eV at 0 and 0.02 eV at −1. With self-interaction taken out, the study in r²SCAN traps an electron 0.57 eV from the conduction-band bottom, at a charge of 0. Methods can differ by half an eV or more on such a carrier, even on one structure.", "At a charge of 0 the defect can capture a hole from the valence-band top, which frees 3.70 eV. The atoms then move, by 6.0 amu^½ Å in mass-weighted distance, and give 0.94 eV to phonons, so the emission peaks at 2.76 eV. Of that relaxation, 0.14 eV is the correction for the cell's size, mostly for the ions' polarisation beyond it. The motion and its forces are only those within the cell. By the forces that set off that motion, the phonons' mean energy is 31 meV, and so the Huang–Rhys factor is 31. That makes the band 0.40 eV wide at half its height in the cold, and 0.55 eV at 300 K. The two states' parabolas cross 2.0 eV up, which is the classical barrier to capture without light. Any error in DD-RSH-CAM's gap passes into these energies. Stiff modes rule the phonons' mean energy, so the Huang–Rhys factor is a lower bound. This hybrid's light, as it's calculated here, wasn't checked against measurement.", "No starting structure put a second electron into the first one's distortion, so a state with two may lie lower than any here, which would deepen its level or add one.", "The charge 0 is stable by only 0.03 eV, which is within this method's error, so it may not be stable at all."]}, "run_times": ["HSE06 single point, with a search for lower states, in our DFT code, 2 runs (54 atoms): 49 to 116 s each on 8 vCPUs (AMD EPYC).", "HSE06 relaxation, with a search for lower states, in our DFT code, 6 runs (54 atoms): 53 to 333 s each on 8 vCPUs (AMD EPYC, Intel Xeon).", "HSE06 band edges of the host in our DFT code (2 atoms): 4 s on 16 vCPUs (AMD EPYC).", "DD-RSH-CAM single point, with a search for lower states, in our DFT code, 2 runs (54 atoms): 155 to 165 s each on 8 vCPUs (AMD EPYC, Intel Xeon).", "DD-RSH-CAM relaxation, with a search for lower states, in our DFT code, 6 runs (54 atoms): 70 to 1,482 s each on 8 vCPUs (AMD EPYC, Intel Xeon).", "DD-RSH-CAM band edges of the host in our DFT code (2 atoms): 7 s on 16 vCPUs (AMD EPYC).", "HSE06 single point of a reference in our DFT code, 2 runs (1 to 2 atoms): 15 s each on 8 vCPUs (AMD EPYC).", "r²SCAN single point, with a search for lower states, in our DFT code, 3 runs (54 atoms): 30 to 119 s each on 8 vCPUs (AMD EPYC, Intel Xeon).", "r²SCAN single point of a reference in our DFT code, 2 runs (1 to 2 atoms): 3 to 4 s each on 8 vCPUs (AMD EPYC)."]}